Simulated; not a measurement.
{"material": "Ce(111) on LaScO₃(010) (orthorhombic perovskite structure)", "family": "metal films on oxides and halides", "design": {"metal": "Ce(111)", "substrate": "LaScO3(010)"}, "method": "The DFT code. r²SCAN+rVV10 with PAW at 450 eV, with spin where the film is Fe, Co, Ni or Cr. A film of four planes (six for Ga, Sb and Bi) is strained to share a cell with the ceramic's slab, usually of up to 140 atoms. PET-MAD picks the best of 16 placings, and DFT relaxes the ceramic's upper half and the film's two nearest planes, with the rest of the film rigid. Barriers use the bulk's HSE06 band edges. Each material's crystal, surface energy and band edges were calculated once beforehand, and aren't among a design's timed runs.", "check_against_measurements": {"summary": "The work of adhesion was compared with published wetting, mostly read at second hand (Harding 1970, Ogino 1973, Li 1992, Gladkikh 2015, and others). Nearly all is of liquid drops, whose works were divided by 0.78, the median ratio of the liquids' measured tensions to the calculated surface energies. On 46 pairs, changes were 0.73 J/m² off, against 0.84 for predicting none, but changes of substrate alone were no better than predicting none, and Fe, Co and Ni on silica came out about 1 J/m² too low. So the least change is supported only for a change of metal. A single contact angle, fitted to all pairs, does better, at 0.60. Pairs that reacted in the laboratory were left out, though some are allowed here, such as Ti on MgO. The angle was not scored, and the height and the barrier are unchecked. Three pairs that were found later, on Y₂O₃ and BaTiO₃, were missed by 0.4 to 0.6 J/m², and leave those figures nearly as they are. Only 16 of the listed crystals were compared, so the rest are unchecked, as are films of Sb, Bi and compounds.", "properties": {"work of adhesion": {"bar": "missed, with an error in a change of 0.73 J/m² where at most 0.45 was allowed, and 73% of signs right where 80% were needed", "least_change_taken_as_resolved": "0.8 J/m²"}}, "failed": {"a work of adhesion's change between two substrates": "an error in a change of 0.68 J/m², against a bar of 0.45 and 0.60 for predicting no change"}}, "no_result": "A structure did not settle.", "run_times": ["search of a film's placings with PET-MAD (160 atoms): 265 s on 16 vCPUs (Intel Xeon).", "r²SCAN+rVV10 relaxation of a slab, 8 runs (40 to 160 atoms): 2,070 to 9,782 s each on 16 vCPUs (AMD EPYC, Intel Xeon).", "r²SCAN+rVV10 relaxation of a slab (120 atoms): 249 s on 16 vCPUs (Intel Xeon)."]}